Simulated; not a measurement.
{"formula": "Rb2MgTlSb2", "space_group": "Ibam", "property": "Mössbauer parameters", "of": {"nucleus": "121Sb"}, "method": {"name": "r²SCAN+rVV10", "program": "dft", "known_error": "In our tests its isomer shifts missed 16 measured ones by 0.5 mm/s on average, and its quadrupole couplings missed 83 measured ones of various elements, three of them Sb's, by 10% in the median."}, "notes": ["The parameters are for atoms at rest. Velocities are for the γ ray of 37.13 keV. The coupling is eQVzz, for the ground level's tabulated quadrupole moment Q of −543 mb (Stone, IAEA, INDC(NDS)-0833, 2021).", "The isomer shift is against InSb, from the density at the nucleus by a straight line that is fitted to the measured shifts of 16 sites. In our tests that line put InSb itself at +0.47 mm/s, and not at zero. How well it ranks similar crystals hasn't been tested.", "Spin–orbit coupling is left out, which can move the gradients at and beside Tl and Sb. In our tests it moved some heavy elements' by next to nothing, and Bi's in Bi₂Se₃ by over half."], "structure": {"cell": {"a": 7.196, "b": 16.639, "c": 7.157}, "sites": [["Rb", "8j", 0.2298, 0.3286, 0], ["Mg", "4a", 0, 0, 0.25], ["Tl", "4b", 0.5, 0, 0.25], ["Sb", "8j", 0.2251, 0.1002, 0]], "relaxed_in": "r²SCAN+rVV10", "starting_structure": "a calculated one from the Alexandria database"}, "values": {"sites": {"Sb": {"isomer_shift_mm_per_s": 0.23, "quadrupole_coupling_mm_per_s": -9.74, "Vzz_1e21_V_per_m2": 22.2, "asymmetry": 0.48, "Vzz_axis": "at 83° to its shortest bond (to Mg)"}}}, "ground_state": {"method": "r²SCAN+rVV10", "program": "dft", "energy_above_hull_meV_per_atom": 30, "magnetic_order": "none"}, "notes_on_the_results": {"notes": ["By Löwdin's projections, Sb's valence shell holds 1.71 s and 4.29 p electrons, of which the p orbital along the axis of Vzz holds 1.22 electrons, and the two across it 1.54 each on average. These counts move charge from anions to cations, so they compare only between sites with like neighbours, and to about 0.03 electron. In our tests such counts followed large changes of a gradient, but not always those of about 10%. In a few test crystals an s electron was worth about −19 mm/s of shift, and a p electron +1."]}, "run_times": {"this_property": ["r²SCAN+rVV10 single point with electric field gradients, 2 runs (12 atoms): 12 s (480 k-points) and 16 s (200 k-points) on 16 vCPUs.", "r²SCAN+rVV10 single point (12 atoms, 200 k-points): 17 s on 16 vCPUs (Intel Xeon).", "Together these used 12 vCPU-minutes."]}}